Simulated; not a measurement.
{"property": "how strain changes a hop's barrier", "host": "zircon-type ZrSiO4", "formula": "ZrSiO4", "defect": "C on a site of O paired with a vacancy of O", "symbol": "C_O–v_O", "method": "Plane-wave PAW DFT, in a supercell of 180 sites with one k-point away from Γ, Gaussian smearing of 0.01 eV and no symmetry, at 0 K and without vibrations, dispersion or spin–orbit coupling. The starts are the lowest form and the highest saddle of the lowest path for long-range travel that a search with elastic bands had found in r²SCAN, without strain and with an older build. That path keeps the vacancy within 4.2 Å of the guest. r²SCAN relaxed the atoms to 0.005 eV/Å without strain, and to 0.01 at each strain of the series. The saddle, to twice those forces, came from a minimum-mode search that tested its curvature and order once but not its ends, and was mostly followed by relaxations across that mode and our own Newton steps along it. HSE06 and PBEsol each moved the atoms again, without strain. Each method has its own lattice and elastic constants, and its cutoff's middle is 570 eV in r²SCAN, 510 eV in HSE06 and 510 eV in PBEsol. Each relaxed cell was searched for lower electronic states. A strained one starts from the unstrained structure and magnetic order, so another form may come lower under strain. Dipoles come from the stress less the perfect supercell's, averaged over the defect's own symmetry. Charged formation energies have Kumagai and Oba's correction, with r²SCAN's static permittivity and its slope in the strain. Their dipoles take the band edge's own slope, in place of the program's estimated offset. A barrier is a plain difference of energies.", "known_error": "This kind missed its check against measurements. The main methods missed five measured migration volumes, all small, by 93% of their mean size on average. Only one was in a host with a gap, germanium, where r²SCAN has the right sign but over twice the size. No saddle's anisotropy was checked. A migration volume can depend on the supercell's size, mostly in oxides and Ge. In r²SCAN a larger supercell changed 13 of 77 migration volumes by over 10% and 0.5 Å³, with a median of 19% among those. Ten of them were among the 32 in oxides, and two among the five in Ge.", "definitions": "Strain and stress are positive in tension. The conventional cell's a lies along x and its b in the plane of x and y, and tensors are listed as xx, yy, zz, yz, xz and xy. The elastic dipole is minus the formation energy's slope in the strain, with the atoms' chemical potentials fixed. The relaxation volume is that energy's slope in the pressure, where 1 Å³ is 6.24 meV/GPa. It's the crystal's change of volume at a fixed number of sites. An atom's listed neighbours are only its nearest, and may leave out bonds that are over about a tenth longer. So these volumes and the series leave out the new site that a vacancy's atom may take elsewhere, which its formation volume and enthalpy would include. A charged defect's values depend on where its electrons go, and have the Fermi level tied to the valence band's top unless they name the conduction band. Where a strain splits either edge, dipoles and slopes take its mean. The barrier is the saddle's energy over the lowest form's, which needn't lie beside it, and leaves out the defect's formation. The migration dipole is the saddle's less the mean over the lowest form's orientations, and a positive migration volume means that pressure raises the barrier. Under biaxial strain the crystal is a film on the named plane with a free face, and under uniaxial stress a bar along the named direction with free sides, both by linear elasticity. Slopes are for the printed orientation under each equivalent plane or direction. The series takes at each sign the one that lowers the energy most, as if the defect could turn, and does so for the form and the saddle separately, so it gives the easiest copy of this hop, which needn't be enough for long-range travel. The barrier's slopes hold only while a strain splits the lowest form's orientations by less than kT.", "notes": ["This charge needn't be the stable one at a given Fermi level.", "The series changes the barrier by more than the margin at which the search met another saddle on this path and another form. No such rival was strained, so at the larger strains this needn't be the barrier to travel."], "host_crystal": {"space_group": "I4_1/amd", "a_b_c_Å": {"r²SCAN": [6.623, 6.623, 5.988], "HSE06": [6.616, 6.616, 5.966], "PBEsol": [6.616, 6.616, 5.976]}, "volume_per_atom_Å3": {"r²SCAN": 10.94, "HSE06": 10.88, "PBEsol": 10.9}, "bulk_modulus_GPa": {"r²SCAN": 223, "HSE06": 223, "PBEsol": 217}, "elastic_constants_in_r²SCAN_GPa": {"C11": 417, "C12": 66, "C13": 154, "C33": 480, "C44": 110, "C66": 49}, "band_gap_eV": {"r²SCAN": 5.24, "HSE06": 6.49, "PBEsol": 4.7}, "gap_under_pressure_meV_per_GPa": {"r²SCAN": 27.6, "HSE06": 27.5, "PBEsol": 25.8}}, "lowest_form": {"charge": -2, "net_spin_μB": 0, "structure_in_r²SCAN": {"point_group_within_0.1_Å": "m", "in_words": "One C has 1 Si at 1.73 Å and 2 Zr at 2.03 to 2.08 Å, and lies 0.18 Å from a site of O, which in the perfect crystal has 3 neighbours at a mean 2.01 Å. A site of O, which in the perfect crystal has 3 neighbours at a mean 2.01 Å, is empty, with 1 Si at 1.41 Å, 1 Zr at 2.06 Å and 1 Zr at 2.24 Å from its middle.", "nearest_atoms_Å": ["C 0.00 0.40 1.09", "Si 0.01 -1.42 -2.07", "Si 0.00 1.66 2.29", "Zr 0.00 -1.61 0.80", "Zr 0.00 1.60 -0.61"]}, "Bader_charges_and_volumes_in_r²SCAN": "C -2.14 e and 17.6 Å³; the perfect host's O -1.52 e and 13.3 Å³; the perfect host's Si +3.32 e and 2.8 Å³; the perfect host's Zr +2.77 e and 9.6 Å³", "elastic_dipole_eV": {"r²SCAN": [6.8, 9.0, 8.5, -0.6, 0.0, 0.0], "HSE06": [6.9, 9.2, 8.2, -0.4, 0.0, 0.0], "PBEsol": [5.9, 8.6, 6.5, -0.4, 0.0, 0.0]}, "relaxation_volume_Å3": {"r²SCAN": 5.8, "HSE06": 5.8, "PBEsol": 5.3}, "relaxation_volume_with_the_Fermi_level_at_the_conduction_band_Å3": {"r²SCAN": -3.1, "HSE06": -3.0, "PBEsol": -3.0}}, "saddle": {"charge": -2, "net_spin_μB": 0, "structure_in_r²SCAN": {"point_group_within_0.1_Å": "2", "in_words": "One C lies between the sites, with 1 Si at 2.01 Å, 1 Zr at 2.08 Å and 2 Zr at 2.70 to 2.71 Å. A site of O, which in the perfect crystal has 3 neighbours at a mean 2.01 Å, is empty, with 1 Si at 1.41 Å, 1 Zr at 1.95 Å and 1 Zr at 2.30 Å from its middle. A site of O, which in the perfect crystal has 3 neighbours at a mean 2.01 Å, is empty, with 1 Si at 1.41 Å, 1 Zr at 1.96 Å and 1 Zr at 2.31 Å from its middle. The host's other largest moves are O by 0.52 Å, O by 0.51 Å and Si by 0.32 Å.", "nearest_atoms_Å": ["C 0.41 0.41 0.00", "Si -1.16 1.82 1.44", "Si 1.82 -1.15 -1.43", "Zr -1.06 -1.06 0.00", "Si 1.83 1.83 0.00", "Zr -1.11 2.02 -1.55", "Zr 2.02 -1.11 1.55", "O 2.52 0.91 1.29", "O 0.91 2.52 -1.28"]}, "Bader_charges_and_volumes_in_r²SCAN": "C -1.71 e and 14.6 Å³", "elastic_dipole_eV": {"r²SCAN": [-10.7, -10.7, 7.4, -6.7, 6.7, 3.3], "HSE06": [-10.5, -10.5, 7.0, -6.9, 6.9, 3.5], "PBEsol": [-11.7, -11.7, 4.6, -6.5, 6.5, 3.2]}, "relaxation_volume_Å3": {"r²SCAN": -4.9, "HSE06": -5.0, "PBEsol": -6.1}, "relaxation_volume_with_the_Fermi_level_at_the_conduction_band_Å3": {"r²SCAN": -13.8, "HSE06": -13.8, "PBEsol": -14.4}}, "hop": {"largest_moves_between_its_ends": "C by (2.0, -2.0, -0.8) Å", "barrier_eV": {"r²SCAN": 4.0, "HSE06": 4.09, "PBEsol": 3.37}, "migration_dipole_eV": {"r²SCAN": [-18.5, -18.5, -1.0, -6.7, 6.7, 3.3], "HSE06": [-18.6, -18.6, -1.1, -6.9, 6.9, 3.5], "PBEsol": [-18.9, -18.9, -1.9, -6.5, 6.5, 3.2]}, "migration_volume_Å3": {"r²SCAN": -10.6, "HSE06": -10.8, "PBEsol": -11.3}, "slopes_of_the_barrier": {"meV_per_%_of_biaxial_strain": {"(0 0 1)": {"r²SCAN": 363, "HSE06": 364, "PBEsol": 366}}, "meV_per_%_of_strain_under_uniaxial_stress": {"[1 0 0], [0 1 0]": {"r²SCAN": 174, "HSE06": 174, "PBEsol": 173}}}, "classical_rates_with_an_assumed_prefactor_of_1e13_per_s": {"at_400_°C": {"log10_of_hops_per_s": {"r²SCAN": -17.0, "HSE06": -17.6, "PBEsol": -12.2}, "factor_at_1_GPa_of_pressure": {"r²SCAN": 3.1, "HSE06": 3.2, "PBEsol": 3.4}, "range_of_the_methods_in_decades": 5.4}}}, "agreement_of_the_methods": "Each of the defect's volumes and slopes has 3 methods. Of the 7 that aren't close to zero, they agree on every sign, and their range is a median 4% of the largest size.", "series_in_r²SCAN": {"hydrostatic_pressure": {"volume_change_%": [-1.5, 0.0, 1.5], "pressure_GPa": [3.48, 0.0, -3.21], "lowest_form": {"mean_distance_from_C_to_its_1_nearest_Si_Å": [1.725, 1.733, 1.741], "mean_distance_from_an_empty_site_of_O_to_its_neighbours_Å": [1.887, 1.905, 1.923]}, "saddle": {"mean_distance_from_C_to_its_1_nearest_Si_Å": [1.999, 2.01, 2.02], "mean_distance_from_an_empty_site_of_O_to_its_neighbours_Å": [1.877, 1.89, 1.903]}, "barrier_eV": [3.768, 4.002, 4.212]}, "biaxial_strain_on_(0 0 1)": {"strain_%": [-2.0, -1.0, 0.0, 1.0, 2.0], "stress_GPa": [-8.51, -4.05, 0.0, 3.64, 6.89], "volume_change_per_unit_strain": 1.36, "lowest_form": {"mean_distance_from_C_to_its_1_nearest_Si_Å": [1.721, 1.727, 1.733, 1.738, 1.744], "mean_distance_from_an_empty_site_of_O_to_its_neighbours_Å": [1.874, 1.89, 1.905, 1.92, 1.936]}, "saddle": {"mean_distance_from_C_to_its_1_nearest_Si_Å": [1.97, 1.989, 2.01, 2.03, 2.047], "mean_distance_from_an_empty_site_of_O_to_its_neighbours_Å": [1.876, 1.883, 1.89, 1.894, 1.899]}, "barrier_eV": [3.203, 3.62, 4.002, 4.347, 4.658]}, "uniaxial_stress_along_[1 0 0]_unless_another_is_named": {"strain_%": [-1.0, 0.0, 1.0], "stress_GPa": [-3.81, 0.0, 3.53], "volume_change_per_unit_strain": 0.65, "lowest_form": {"direction": ["[1 0 0]", null, "[0 1 0]"], "mean_distance_from_C_to_its_1_nearest_Si_Å": [1.731, 1.733, 1.736], "mean_distance_from_an_empty_site_of_O_to_its_neighbours_Å": [1.906, 1.905, 1.921]}, "saddle": {"mean_distance_from_C_to_its_1_nearest_Si_Å": [2.001, 2.01, 2.019], "mean_distance_from_an_empty_site_of_O_to_its_neighbours_Å": [1.887, 1.89, 1.893]}, "barrier_eV": [3.829, 4.002, 4.18]}}, "run_times": ["r²SCAN relaxation and search for lower states of the perfect supercell, in the DFT code (180 atoms): 416 s on 8 vCPUs (AMD EPYC).", "r²SCAN relaxation and search for lower states, in the DFT code (179 atoms): 349 s on 8 vCPUs (AMD EPYC 9755).", "r²SCAN relaxations and searches for lower states under strain of the perfect supercell, in the DFT code, 4 runs (180 atoms): 612 to 976 s each on 8 vCPUs (AMD EPYC).", "r²SCAN relaxations and searches for lower states under strain, in the DFT code (179 atoms): 2,374 s on 8 vCPUs (AMD EPYC 9755).", "r²SCAN saddle search and search for lower states, in the DFT code (179 atoms): 1,847 s on 8 vCPUs (AMD EPYC 9755).", "r²SCAN saddle searches and searches for lower states under strain, in the DFT code (179 atoms): 5,051 s on 8 vCPUs (AMD EPYC 9755).", "HSE06 relaxation and search for lower states of the perfect supercell, in the DFT code (180 atoms): 40 s on one H100.", "HSE06 relaxation and search for lower states, in the DFT code (179 atoms): 38 s on one H100.", "HSE06 saddle search and search for lower states, in the DFT code (179 atoms): 49 s on one H100.", "PBEsol relaxation and search for lower states of the perfect supercell, in the DFT code (180 atoms): 130 s on 8 vCPUs (AMD EPYC).", "PBEsol relaxation and search for lower states, in the DFT code (179 atoms): 153 s on 8 vCPUs (AMD EPYC 9755).", "PBEsol saddle search and search for lower states, in the DFT code (179 atoms): 208 s on 8 vCPUs (AMD EPYC 9755)."]}